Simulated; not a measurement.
{"formula": "Pu2Pt", "space_group": "Pnma", "property": "magnetic ground state among collinear orders", "method": {"name": "r²SCAN", "program": "dft", "known_error": "On compounds of Ce, Yb and the actinides in our tests, it told rightly whether a magnet has a net moment or is an antiferromagnet in 29 of 41, and gave moments to 30 of 43 that have no magnetic order."}, "notes": ["The moments are spins alone, and a site's is that within a sphere whose radius is about 0.4 of its atom's shortest bond.", "A label such as Pu1 counts that element's sites, in the structure's order.", "The values with spin–orbit coupling rest on a further run, with no atom moved and the spins started along c. All the others leave it out. A small change in an actinide's spin doesn't show that the coupling matters little.", "The polarisation is averaged over about 0.1 eV.", "One compound that might be among its lowest competing phases, Pu₃₁Pt₂₀ (space group I4/mcm, with 102 atoms in its primitive cell), went uncalculated, so the energy above the hull may be too low.", "A partly filled 5f shell has several states in r²SCAN, and a calculation can end in one that is up to 0.1 eV per atom above the lowest, with another gap and another ranking of the magnetic orders. In our tests, r²SCAN's volumes for metals with moments on plutonium ran from 6% too small to 10% too large.", "The moments on plutonium are the spins alone, without the orbital moment, which opposes the spin and is usually as large or larger. The real moments on plutonium, and their order, may be quite different, and in many such metals they vanish. With five 5f electrons plutonium's real moment is about 1 μB at most, and with six it is zero, so a larger spin here doesn't mean a larger real moment.", "DFT can miss strong correlation in the 5f bands of plutonium, so the real states at the Fermi level may be quite different.", "r²SCAN can give a metal moments that are too large, or that the real one lacks, and can choose the wrong order."], "caution": "Some of these results are doubtful; see the notes after them.", "values": {"magnetic_order": "ferromagnetic", "kind_of_order_is_decided_in_this_method": true, "net_moment_μB_per_formula_unit": 11.91, "magnetisation_T": 1.82, "site_moments_μB": {"Pu1": 5.17, "Pu2": 5.17, "Pt": -0.04}, "spin_polarisation_at_fermi_level_percent": 71, "with_spin_orbit": {"sizes_of_spin_moments_μB": {"Pu": 4.93}, "net_spin_moment_μB_per_formula_unit": 11.44}, "without_it_on_the_same_k_points": {"sizes_of_spin_moments_μB": {"Pu": 5.17}, "net_spin_moment_μB_per_formula_unit": 11.91}, "list_of_orders": [{"order": "parallel spins", "energy_meV_per_magnetic_atom": 0}, {"order": "spins opposed in none of the Pu2–Pu2 pairs at 3.28 Å, half of the Pu1–Pu2 pairs at 3.47 Å and half of the Pu2–Pu2 pairs at 5.19 Å", "energy_meV_per_magnetic_atom": 29}, {"order": "spins opposed in half of the Pu2–Pu2 pairs at 3.28 Å, half of the Pu1–Pu2 pairs at 3.47 Å and all of the Pu2–Pu2 pairs at 5.19 Å", "energy_meV_per_magnetic_atom": 33}, {"order": "spins opposed in all of the Pu2–Pu2 pairs at 3.28 Å, none of the Pu1–Pu2 pairs at 3.47 Å and all of the Pu2–Pu2 pairs at 5.19 Å", "energy_meV_per_magnetic_atom": 51}]}, "structure": {"cell": {"a": 7.764, "b": 4.337, "c": 9.082}, "sites": [["Pu", "4c", 0.034, 0.25, 0.1715], ["Pu", "4c", 0.1417, 0.25, 0.5599], ["Pt", "4c", 0.2296, 0.25, 0.8753]], "relaxed_in": "r²SCAN", "starting_structure": "a calculated one from the Open Quantum Materials Database"}, "ground_state": {"method": "r²SCAN", "program": "dft", "energy_above_hull_meV_per_atom": 17}, "notes_on_the_results": {"notes": ["By their coarse meshes of k-points, the list's energies can be several meV off.", "This is the lowest state found from 17 collinear starts. The list's distances and energies, per Pu, are from rougher runs with fewer k-points, on the structure relaxed from parallel spins. With the two compared states relaxed and with the full k-points, the best other state (spins opposed in half of the Pu2–Pu2 pairs at 3.28 Å, half of Pu1–Pu2 at 3.47 Å and all of Pu2–Pu2 at 5.19 Å) lies 4.5 meV per Pu higher. The list leaves out further states, from +38 up.", "The best other state, which lay at +33 meV per Pu in the rougher runs, has relaxed into a structure that differs from the ground state's by a strain of up to 7.6% and shifts of up to 0.20 Å. A start with parallel spins that is relaxed from there reaches no clearly lower form.", "Spin–orbit coupling takes the ground state's density of states at the Fermi level from 1.46 to 2.10 per eV per atom. So large a change may come from a sharp peak, and is then unreliable."]}}